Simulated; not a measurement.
{"formula": "CsIn(HPO4)2", "space_group": "P2_1/c", "property": "effective masses", "method": {"name": "r²SCAN without spin–orbit coupling or phonons, as the bare bands' conductivity masses, averaged over each edge's carriers at 300 K", "program": "The DFT code and BoltzTraP2 26.3.1", "known_error": "We have no test on bands as narrow as its holes', whose masses depend strongly on the functional, and whose real carriers often hop as small polarons, while in our tests the electrons' masses of 12 semiconductors were 8% off HSE06's."}, "notes": ["A carrier's mass is the harmonic mean over directions.", "The distance to the next band is the least at one k-point, among the states within 0.1 eV of the edge.", "Values are capped at 50 mₑ. A heavier mass is only rough, and the interpolation's noise can make it far too light.", "The remaining notes are on the crystal's structure and ground state.", "The gap in r²SCAN is typically 20 to 30% too narrow, by our tests."], "structure": {"cell": {"a": 5.347, "b": 9.208, "c": 14.815, "beta": 94.25}, "sites": [["Cs", "4e", 0.2371, 0.0022, 0.3908], ["In", "4e", 0.2533, 0.5377, 0.351], ["H", "4e", 0.237, 0.2079, 0.0467], ["H", "4e", 0.3326, 0.7043, 0.1746], ["P", "4e", 0.2118, 0.6525, 0.5614], ["P", "4e", 0.2693, 0.2411, 0.6917], ["O", "4e", 0.0625, 0.1543, 0.2128], ["O", "4e", 0.067, 0.1236, 0.9261], ["O", "4e", 0.2377, 0.0907, 0.7314], ["O", "4e", 0.2505, 0.6828, 0.4624], ["O", "4e", 0.2551, 0.2064, 0.5855], ["O", "4e", 0.2824, 0.6959, 0.1088], ["O", "4e", 0.3785, 0.5344, 0.6038], ["O", "4e", 0.4685, 0.6987, 0.2799]], "relaxed_in": "r²SCAN", "starting_structure": "a measured one from the Crystallography Open Database"}, "values": {"electron_mass_mₑ": 0.54, "electron_masses_by_direction_mₑ": {"at 21° from a": 0.5, "at 5° from [101]": 0.56, "along b": 0.57}, "electron_density_of_states_mass_mₑ": 0.53, "effective_density_of_conduction_states_at_300_K_per_cm3": 9.8e+18, "conduction_bottom_at": "Γ", "distance_to_the_next_conduction_band_eV": 0.51, "hole_mass_mₑ": 6.1, "hole_masses_by_direction_mₑ": {"along a": 3.7, "along b": 4.8, "normal to the ab plane": "over 50"}, "hole_density_of_states_mass_mₑ": 6.1, "effective_density_of_valence_states_at_300_K_per_cm3": 3.8e+20, "valence_top_at": "Γ", "distance_to_the_next_valence_band_eV": 0.0}, "ground_state": {"method": "r²SCAN", "program": "dft", "energy_above_hull_meV_per_atom": 0, "magnetic_order": "none"}, "notes_on_the_results": {"notes": ["Holes, whose edge lies at Γ: 3.74 mₑ along a, 4.80 along b and 66 normal to the ab plane, with a harmonic mean of 6.11. Their density-of-states mass, with all bands and valleys, is 6.12 mₑ. At the edge's own wavevector, the next band lies 0.02 eV lower. Among the states within 0.1 eV of the edge, that vertical distance falls to zero."]}, "run_times": {"this_property": ["r²SCAN single point with band energies, 6 runs (56 atoms, 16 k-points): from 12 s (bands at 19 k-points) to 76 s (bands at 320 k-points) on 16 vCPUs (AMD EPYC), summing to 4.5 min.", "BoltzTraP2, band interpolation and Boltzmann transport (56 atoms, 14 bands, 304 irreducible k-points): 14 s on 4 vCPUs (AMD EPYC).", "Together these used 73 vCPU-minutes."]}}